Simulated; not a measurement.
{"formula": "Mn4(C2O4)(PO4)2·2H2O", "space_group": "P2_1/c", "property": "orbital make-up of the electronic states", "method": {"name": "r²SCAN+U+rVV10 (U = 1.7 eV on Mn), with Löwdin's projections of the states", "program": "our DFT code", "known_error": "In our tests on eleven compounds of Cr to Ni, VASP's U, which acts on other orbitals than our DFT code's, gave the d states 1 to 9 points more of the valence edge, in one made the lowest empty state another band's, and moved the d states' centre up by up to 0.4 eV and the anion's p down by up to 0.6 in the five where those were compared, while another choice of orbitals often changes a share by 10 to 60% of itself."}, "notes": ["Our DFT code projects the states on free atoms' orbitals, made orthogonal by Löwdin's method, and our own script averages over energy, so counts and shares are approximate.", "A shell's centre is the mean energy of the middle 80% of its filled states, over all its element's atoms, and its marks are the means around their 10% and 90% points. Its count includes its share of the bonds, so a formally empty shell has one too.", "What a shell has below the lowest energy that is counted, as in the 2s bands of N, O and F, is left out, so its count can be short.", "Energies are from the valence-band top, and states are counted down to −12 eV. A shell may have gaps between its marks, so its centre is a mean and needn't be a level. Weight in a distant band can pull a mark far out, and the centre too.", "The U lowers the filled states of the shell that it acts on and raises the empty ones, so these figures depend on its size.", "The shares of the highest filled and the lowest empty state are means over any states that are degenerate with them. Those within 0.3 eV can differ, since a flatter band nearby can outweigh that state.", "The rest of the states lies in shells that aren't named, such as most elements' outer s, or in no orbital, as between the atoms. Most metals' empty p shells aren't projected on, so their neighbours' counts and shares take in part of that weight.", "The remaining notes are on the crystal's structure and ground state.", "In our tests on oxides of divalent Mn or Ni, the gap in r²SCAN with a U was mostly too narrow, by up to 1.8 eV.", "r²SCAN+U+rVV10 can choose the wrong magnetic order, or give one to a crystal that really has none."], "values": {"filled_shells": {"Mn 3d": {"electrons_per_atom": 5.2, "centre_eV": -2.28, "lower_mark_eV": -5.1, "upper_mark_eV": -0.5}, "H 1s": {"electrons_per_atom": 0.4, "centre_eV": -8.28, "lower_mark_eV": -9.1, "upper_mark_eV": -5.2}, "C 2p": {"electrons_per_atom": 1.5, "centre_eV": -6.82, "lower_mark_eV": -8.6, "upper_mark_eV": -3.5}, "P 3p": {"electrons_per_atom": 1.0, "centre_eV": -6.37, "lower_mark_eV": -7.3, "upper_mark_eV": -3.4}, "O 2p": {"electrons_per_atom": 5.0, "centre_eV": -4.55, "lower_mark_eV": -8.2, "upper_mark_eV": -1.8}}, "shares_within_0.3_eV_of_the_valence_band_top_percent": {"Mn 3d": 55, "O 2p": 40, "the rest": 4}, "shares_within_0.3_eV_of_the_conduction_band_bottom_percent": {"O 2p": 47, "C 2p": 46, "Mn 3d": 3, "the rest": 5}, "shares_of_the_highest_filled_state_percent": {"Mn 3d": 54, "O 2p": 41, "the rest": 5}, "shares_of_the_lowest_empty_state_percent": {"O 2p": 47, "C 2p": 45, "Mn 3d": 2, "the rest": 6}}, "structure": {"cell": {"a": 10.167, "b": 6.496, "c": 10.046, "beta": 116.4}, "sites": [["Mn", "4e", 0.115, 0.1471, 0.4728], ["Mn", "4e", 0.2353, 0.5212, 0.7317], ["H", "4e", 0.2595, 0.0272, 0.7708], ["H", "4e", 0.3756, 0.1182, 0.7234], ["C", "4e", 0.4587, 0.046, 0.5418], ["P", "4e", 0.1042, 0.6513, 0.3947], ["O", "4e", 0.0434, 0.097, 0.2385], ["O", "4e", 0.0799, 0.6736, 0.9863], ["O", "4e", 0.1598, 0.0349, 0.0025], ["O", "4e", 0.2163, 0.7038, 0.3373], ["O", "4e", 0.2776, 0.1424, 0.7168], ["O", "4e", 0.3278, 0.0949, 0.4629], ["O", "4e", 0.4725, 0.5648, 0.8195]], "relaxed_in": "r²SCAN+U+rVV10 (U = 1.7 eV on Mn)", "starting_structure": "a measured one from the Crystallography Open Database"}, "ground_state": {"method": "r²SCAN+U+rVV10", "program": "our DFT code", "energy_above_hull_meV_per_atom": 39, "magnetic_order": "antiferromagnetic"}, "notes_on_the_results": {"notes": ["The remaining notes are on the crystal's structure and ground state.", "The crystal's relaxation began in space group P-1 with 52 atoms in the primitive cell, and ended within 0.03 Å of the higher symmetry of space group P2_1/c."]}, "run_times": {"this_property": ["Our DFT code, r²SCAN+U+rVV10 single point with density of states (52 atoms, 36 k-points, 378-point k-mesh for the density of states, spin-polarised): 13 min on 16 vCPUs (AMD EPYC)."]}}